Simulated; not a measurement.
{"formula": "MgNb2O6", "space_group": "Pbcn", "property": "point defect", "of": {"defect": "interstitial O"}, "method": {"name": "HSE06 supercell at one k-point, with the atoms relaxed from where r²SCAN left them after a search in PBEsol, and corrected for its size, with r²SCAN's changes of energy in a larger supercell of 288 atoms", "program": "VASP 6.6.1, with our DFT code for the band gap and the permittivities, and pydefect 0.10.1 for the correction", "known_error": "This sort of defect wasn't checked systematically, but donors' levels deeper than 0.1 eV were 0.3 eV from measured ones on average, and anion vacancies' 0.5 eV; those tests had no larger supercell and no relaxation in the hybrid."}, "notes": ["Charges from +4 to −2 were calculated, in a supercell of 144 atoms whose images lie 11.4 Å apart. There, at one mean-value k-point, away from Γ, VASP relaxed 51 defect structures with PBEsol, and then, with r²SCAN, the best at each charge that the defect held. A relaxation stops, often at its first step in the second functional, once it is predicted to gain under 4 meV more in the first or 8 meV in the second, and that gain is counted. One that runs out of steps may have up to 50 meV left. The size correction (after Kumagai and Oba) uses a static permittivity of 14 to 32 by axis.", "Each charge's spin was chosen at a k-point that splits degenerate levels, and in PBEsol unless another came close there, so a higher one may be the true one. Only its likeliest places were calculated, so a lower one may have been missed. Only the nearest neighbours are listed, so longer bonds may be left out.", "In such a compound of Nb, HSE06's gap may be too wide as well as too narrow, and the levels' depths err with it.", "The remaining notes are on the crystal's structure and ground state.", "In a wide-gap oxide of Ti, V, Nb, Ta, Mo or W, the gap in r²SCAN is typically 0 to 15% below the measured edge of absorption, by our tests."], "caution": "Some of these results are doubtful; see the notes after them.", "structure": {"cell": {"a": 14.218, "b": 5.716, "c": 5.028}, "sites": [["Mg", "4c", 0, 0.1655, 0.25], ["Nb", "8d", 0.1597, 0.3161, 0.748], ["O", "8d", 0.0793, 0.1154, 0.5904], ["O", "8d", 0.0958, 0.3948, 0.0714], ["O", "8d", 0.2444, 0.375, 0.4202]], "relaxed_in": "r²SCAN", "starting_structure": "a measured one from the Crystallography Open Database"}, "values": {"host_band_gap_eV": 5.31, "stable_charges": null, "transition_levels": [{"charges": "+3/+1", "above_valence_band_eV": null, "below_conduction_band_eV": null}, {"charges": "+1/0", "above_valence_band_eV": 1.51, "below_conduction_band_eV": 3.8}, {"charges": "0/-2", "above_valence_band_eV": 3.15, "below_conduction_band_eV": 2.16}], "capture_of_a_carrier": {"charge_before": 1, "captures": "electron", "zero_phonon_line_eV": 3.8, "relaxation_energy_eV": 1.4, "mean_phonon_energy_meV": 81, "huang_rhys_factor": 17.4, "classical_barrier_to_nonradiative_capture_eV": 1.02, "emission_peak_if_radiative_eV": 2.39, "emission_width_at_300_K_eV": 0.83}}, "ground_state": {"method": "r²SCAN", "program": "our DFT code", "energy_above_hull_meV_per_atom": 0, "magnetic_order": "none"}, "notes_on_the_results": {"notes": ["VASP then relaxed the perfect cell and eight of the defect's structures in HSE06, on the same lattice. The perfect cell's atoms moved by up to 0.03 Å, which gained 0.37 eV, and the defect's structures were given the same moves beforehand. The valence-band top is the perfect cell's highest level, moved by r²SCAN's step from its k-point to the true top. The gap of 5.31 eV is HSE06's by our DFT code on r²SCAN's structure, plus the 0.11 eV by which relaxing widened it at the cell's k-point.", "The study in r²SCAN has these doubts. At a charge of +4, but for the move of the valence-band top to HSE06's, holes are bound hardly more deeply than in the perfect crystal, if at all, and may lie on the host. So that charge isn't counted. The closed shell at a charge of +2 came out unstable beside a stable open one, from whose structure it wasn't started. So a lower form or spin of it may have been missed, and its energy and levels aren't settled. Whether a charge more positive than +3 is stable isn't known, since that turns on an energy that this method can't give. The hybrid started only from its structures, so a level beside a charge of +4 and +2 isn't settled here either.", "With r²SCAN, VASP also relaxed the states that are stable or nearly so in a larger supercell, of 288 atoms whose images lie 15.2 Å apart, and corrected them likewise. That changed their energies by +0.46 eV at +4, +0.25 eV at +3, +0.11 eV at +2, −0.01 eV at +1, −0.02 eV at 0, +0.04 eV at −1 and +0.14 eV at −2. HSE06 wasn't run in that cell, and its energies at those charges are given the same changes. A still larger cell might move a level by up to as much again, either way.", "As the Fermi level rises through the gap, the defect's charge seems to go from +3 to +1, then 0, then −2. (+3/+1) isn't settled, and came out 0.77 eV above the valence-band top and 4.53 eV below the conduction-band bottom. It takes more than one electron at once, but there the charge +2 lies 0.05 eV higher, so near that a negative U isn't shown. (+1/0) lies 1.51 eV above the valence-band top and 3.80 eV below the conduction-band bottom. (0/−2) lies 3.15 eV above the valence-band top and 2.16 eV below the conduction-band bottom. It takes more than one electron at once (negative U), and there the charge −1 lies 0.86 eV higher.", "Counting from the valence-band top, the study from r²SCAN's energies, in HSE06's gap of 5.20 eV on r²SCAN's structure, has (+4/+3) at 0.20 eV; (+3/+1) at 0.72 eV; (+1/0) at 1.52 eV; (0/−2) at 2.92 eV. Not all of that study's levels are settled.", "At a charge of −2, it has 2 Nb at 2.04 Å, 2 Mg at 2.21 to 2.45 Å and 4 O at 2.30 to 2.47 Å, and 2 O atoms have moved 0.7 to 0.8 Å away from it. At a charge of 0, it has 1 O at 1.44 Å, and one O atom has moved 0.7 Å away from it. At a charge of +1, with one unpaired electron and 84% of the atoms' spin on two O, it has 1 O at 1.32 Å, and one O atom has moved 0.7 Å away from it. At a charge of +3, with one unpaired electron and 89% of the atoms' spin on three O, it has 2 O at 1.34 Å.", "The defect's own relaxation in HSE06 gained 0.23 eV at +4, 0.16 eV at +3, 0.08 eV at +2, 0.05 eV at +1, 0.04 eV at 0, 0.07 eV at −1 and 0.03 eV at −2.", "At a charge of +1 the defect can capture an electron from the conduction-band bottom, which frees 3.80 eV. The atoms then move, by 2.8 amu^½ Å in mass-weighted distance, and give 1.40 eV to phonons, so the emission peaks at 2.39 eV. Of that relaxation, 0.28 eV is the correction for the cell's size, mostly for the ions' polarisation beyond it. The motion and its forces are only those within the cell. By the forces that set off that motion, the phonons' mean energy is 81 meV, and so the Huang–Rhys factor is 17. That makes the band 0.79 eV wide at half its height in the cold, and 0.83 eV at 300 K. The two states' parabolas cross 1.0 eV up, which is the classical barrier to capture without light. Any error in HSE06's gap passes into these energies. Stiff modes rule the phonons' mean energy, so the Huang–Rhys factor is a lower bound. In our one test, HSE06 put the emission of C in GaN 0.6 eV too low.", "At a charge of −2 at least one starting structure didn't settle, or rearranged the whole cell, and is left out."]}, "run_times": {"this_property": ["Our DFT code, r²SCAN single point (36 atoms, 24 k-points): 10 s on 4 vCPUs (AMD EPYC 9R45).", "Our DFT code, HSE06 single point with band energies (36 atoms, 18 k-points, bands at 6 k-points): 3.7 min on 16 vCPUs (AMD EPYC).", "Our DFT code, r²SCAN single point with band energies (36 atoms, 50 k-points, bands at 4 k-points): 7 s on 16 vCPUs (AMD EPYC).", "Our DFT code, r²SCAN DFPT Γ-point phonons, permittivity and Born charges with their ground state (36 atoms, 24 k-points, further k-points of its own for the field's response): 1.8 min on 16 vCPUs (Intel Xeon).", "pydefect, finite-size charge corrections, 65 runs: 2 to 8 s each on 4 vCPUs, summing to 3.3 min.", "Its runs, timed or not, include those on the perfect crystal, and the semilocal search for the defect's structures."]}}